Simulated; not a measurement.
{"title": "A matched pair for the selective deposition of Cu: Cu(dmap)₂, with aniline as the inhibitor, on TiN(100) and on Si₃N₄", "precursor": "Cu(dmap)₂ [bis(1-dimethylamino-2-propoxo)copper]", "inhibitor": "aniline", "co-reactant": "H₂ [hydrogen]", "series": ["Selective deposition: each precursor, after aniline, on two surfaces. The first is bare TiN(100), and the second is amorphous Si₃N₄ with 4.3 NH₂ and 4.3 NH per nm²"], "method": "Plane-wave PAW DFT, on periodic slabs. Learned potentials quenched any glass and proposed the poses and paths, and r²SCAN+rVV10 refined the lowest, so it gives the structures, bond lengths and charges. The other functionals' energies are single points on those structures, with hybrids only where the slab has a gap. A lower pose or path may exist, and only a few sorts of first reaction were searched. On a layer those were up to three sorts at what is left of the surface, and one attack on the inhibitor.", "known_errors": "Such calculations failed our test of whether they predict a measured selectivity. A kinetic rule, which we fixed beforehand, turned their energies into a call of growth on one surface, on the other, or with no selectivity. It was right for 22 of 50 published cases (44%), where always saying “no selectivity” is right for 25. Of the 25 selective cases it got 6 and had 3 backwards, and it called 9 of the other 25 selective. Where all the functionals agreed it was right for 19 of 38. On 24 further cases it got 11, as does that same guess. This tests the slabs, the energies and that rule together, and says nothing of any one energy's accuracy. The simpler comparisons of rates that are given here weren't tested themselves, and neither they nor the methods' agreement should be read as a forecast of whether or where a film grows. Each surface is one small, ideal patch, which is taken to stay as it is. A rate is that of the most reactive site that was found, however scarce, so a face with few such sites can seem as reactive as one with many. Steps, grain boundaries, dirt, later reactions, the precursor's decomposition in the gas and the growth of nuclei are left out, so a ratio of first steps' rates isn't a film's selectivity. This method's transition states missed our check against measurements: r²SCAN+rVV10 put 18 of 19, mostly of small molecules on silicon and metals, lower against the gas than experiments do, and was off by 0.38 eV on average (76% of their mean size, or 3.7 decades in a rate at 250 °C), and rev-vdW-DF2 by 0.30 eV (59%). A second check judged r²SCAN+rVV10's mean errors by pass marks that we fixed beforehand. Its measurements are mostly of small molecules, and its desorptions mostly of weakly bound ones, near 200 K. The 55 free-energy barriers to desorption from metals were 22% off, mostly too high, which passes, but is no better than guessing one value for all (rev-vdW-DF2 was 30% off, mostly too low, and misses). Without Au and Ag r²SCAN+rVV10's error is 32%, which would miss. The 31 on bare oxides and graphite were 18% off, which passes (rev-vdW-DF2 was 29% off, and misses). The 20 prefactors of desorption were 1.5 decades off, mostly too high, which only just passes, but is no better than guessing one value for all. The 16 free-energy barriers to a first reaction on metals were 26% off, mostly too low, which misses (rev-vdW-DF2 was 26% off, mostly too low, and misses). The 14 free-energy barriers to a layer's decomposition on metals were 51% off, mostly too high, which misses, and is no better than guessing one value for all (rev-vdW-DF2 was 50% off, and misses). The worst was four times too high, in a perfect layer that left its fragments no free site, and 3 more layers gave no value. The 10 chances that a precursor reacts at a collision were 4.2 decades off, too high in 8, which misses, and is no better than guessing one value for all (rev-vdW-DF2 was 4.0 decades off, too high in 8, and misses). About half of those references are our estimates from the dose that saturates a face, whereas the calculation is for its best site. The 12 chances that H₂ or CH₄ reacts at a collision with a metal were 1.6 decades off, too high in 12, which passes (rev-vdW-DF2 was 1.0 decades off, too high in 10, and passes). The 43 full layers' densities were 27% off, which misses. On metals the outcome was right for 42 of 43 molecules that react on heating, and 18 of 27 that leave whole, which misses. Another 5 of its slowest cases hadn't ended. No rate was checked for a precursor of Mo, Ru or Hf, on a native oxide, or for any precursor on a layer. The Si₃N₄ slab isn't in its lowest form. The values here count from the slab as it was prepared, unless they say otherwise.", "definitions": "Energies are electronic ones, in eV, with no zero-point term. A binding energy, a top and a reaction energy count from the surface and the molecule apart, and are negative where they lie lower. A reaction's top is its highest saddle, or what stands in for one, and its products may lie higher still. Its barrier is that top above the whole molecule's bound state, as it's given. No barrier was searched between that state and the gas or a path's start, so the desorption barrier is taken as the binding's size. A reaction's values are those of the site where its path was followed, and its product may lie lower at another. A table of the fastest reaction's rates takes each method's own fastest at each temperature. But on a layer each reaction's way in from the gas was followed too, and gives the top where it's the harder step. A layer's loss counts from the intact layer, with any co-reactant apart. It's that of one of the better-held molecules, so a weaker one may go sooner, and the last ones later. A method that has no value for it is given r²SCAN+rVV10's in the fates. Those and the uptakes are a freshly dosed layer's, before any co-reactant. A star marks what is bound to the surface, and ·H a molecule or ligand that has taken up a hydrogen.", "rates": {"about": "Rates are by transition-state theory, from each named method's energies on r²SCAN+rVV10's structures, with a value for each temperature. The spread is the range of the methods' logarithms. rev-vdW-DF2 and optB88-vdW are close kin, so their agreement shows little. Gases are ideal, with their translation, rigid rotation, symmetry number and spin. Calculated vibrations are r²SCAN+rVV10's harmonic ones, of the whole molecule and of the surface's light atoms that it engages. A small imaginary one counts as real, and any under 50 cm⁻¹ is raised to that. Estimated vibrations come from a rule of ours, which turns a gas's rigid motions into soft vibrations and is fitted to calculated ones, so their prefactors are only typical ones. On 919 calculated states, most of them outside that fit, it misses the free energy's thermal part by 12% on average (about 13-fold in a rate at 280 °C), and by far more with bulky ligands, so it's shifted to match a like calculated state where there is one. For a bulky precursor that is bonded or reacting on an insulator's layer, that shift instead comes from fits of ours to how tightly its structure is held, made on about 4,000 calculated states. With each face left out in turn, they miss those states' thermal part by 5% on average (about threefold in a rate at 250 °C). They're less sure in the most crowded states, and at a top that is no saddle. On a conductor's layer the same fits are used, and are less sure, since they were made on insulators. They're corrected there by half of their mean miss on the clean face, for that precursor or else for others. Every site is taken to cover 0.2 nm², to match the calculated one, to ignore its neighbours and to trap each molecule that strikes it while it's empty. Desorption follows from that by detailed balance. “At once” marks a constant over kT/h, about 10¹³ s⁻¹, where this theory fails and no spread is given. A reaction's rate is how fast an unreacted site is converted for good, if that were its only reaction. A product can fall back until its by-product leaves, or until a further step uses it up, which is assumed to take a second. Only the time that a site spends unreacted is counted, so a rate can exceed that step's. A layer's group that leaves as a molecule counts as lost only once it's in the gas. An H atom that splits off an arriving molecule on a metal is assumed not to return. The rate includes the wait for a molecule, so it can't exceed the collisions, and methods that all reach that limit may still differ on the barrier. Tunnelling, other conformers and a weakly bound molecule's free gliding are left out, so the spread isn't the whole error. These are single steps on an ideal face, and not rates of growth.", "celsius": [150, 250, 350], "pressures_Pa": {"precursor": 10, "inhibitor": 100, "co-reactant": 100}}, "surfaces": {"TiN(100)": {"is": "bare TiN(100)", "work_function_eV": {"r²SCAN+rVV10": 2.78}}, "Si₃N₄": {"is": "amorphous Si₃N₄ with 4.3 NH₂ and 4.3 NH per nm²", "note": "This is one patch of 1.2 nm² of one glass, whose sites differ from each other and from other patches'. Its top has tetrahedra that share an edge, which may be unusually reactive.", "slab's_band_edges_from_the_vacuum_eV": {"r²SCAN+rVV10": {"highest_filled": -4.53, "lowest_empty": -0.76}, "HSE06-D3(BJ)": {"highest_filled": -5.15, "lowest_empty": -0.75}}}}, "precursor_on_the_clean_surfaces": {"TiN(100)": {"cell": "1.78 nm², 160 atoms before the gas, 3×3 k-points and 540 eV", "doubts": ["Some of these results are doubtful; see the notes after them."], "whole_molecule": {"held_by": "2 bonds between its O and the face's Ti, 1 bond between its Cu and the face's N and 1 bond between its N and the face's Ti", "shortest_distances_Å": {"its O to the face's Ti": 1.96, "its Cu to the face's N": 1.9, "its N to the face's Ti": 2.45}, "its_most_stretched_bond": "Cu–N, by 134%", "bader_charge_of_the_bound_molecule_e": -0.7, "binding_energy_eV": {"rev-vdW-DF2": -4.01, "optB88-vdW": -4.36}, "vibrations": "calculated", "desorption": {"log10_prefactor_per_second_at_250_C": 20.0, "log10_rate_constant_per_second": {"r²SCAN+rVV10": [-31.4, -21.5, -14.9], "rev-vdW-DF2": [-26.8, -17.8, -11.7], "optB88-vdW": [-31.0, -21.2, -14.6], "spread": [4.6, 3.7, 3.2]}}}, "fastest_reaction_by_r²SCAN+rVV10_at_250_C": {"equation": "Cu(dmap)₂ → Cu(dmap)* + dmap*", "doubts": ["Some of these results are doubtful; see the notes after them."], "sort": "scission of its Cu–dmap bond", "lengths_at_its_top_Å": {"Cu–O, parting": 3.34, "Cu–N, parting": 4.81}, "bader_charge_of_the_gas's_atoms_at_its_end_e": -0.81, "reaction_energy_eV": {"r²SCAN+rVV10": -4.11, "rev-vdW-DF2": -3.8, "optB88-vdW": -4.14, "spread": "0.34 eV (8%)"}, "vibrations": "calculated", "log10_prefactor_per_second_at_250_C": 13.0, "notes_on_the_results": {"doubts": ["By r²SCAN+rVV10 at 250 °C its product mostly falls back, so its rate rests on the assumed further step, and would be higher if that is quicker.", "One of its bonds parts where no saddle was located, so its saddle is that of another stage."]}}, "other_reactions": [{"equation": "Cu(dmap)₂ → C₁₀H₂₃CuN₂O₂* + H*, by C–H scission, with the H going to the face's N", "notes_on_the_results": {"doubts": ["At 250 °C its product mostly falls back."]}}], "notes_on_the_results": {"doubts": ["The bound molecule has a bond far longer than in the gas (Cu–N, by 134%), so it's only loosely called whole. Its binding, and the barriers that count from it, are those of a molecule that has already opened or partly come apart."]}}, "Si₃N₄": {"cell": "2.33 nm², 210 atoms before the gas, 1×1 k-points and 540 eV", "whole_molecule": {"held_by": "2 hydrogen bonds between its O and the face's H", "shortest_distances_Å": {"its O to the face's H": 1.89}, "bader_charge_of_the_bound_molecule_e": 0.0, "binding_energy_eV": {"r²SCAN+rVV10": -1.33, "rev-vdW-DF2": -1.16, "optB88-vdW": -1.48, "HSE06-D3(BJ)": -1.47, "ωB97M-V": -1.44, "spread": "0.32 eV (24%)"}, "vibrations": "calculated", "desorption": {"log10_prefactor_per_second_at_250_C": 18.6, "log10_rate_constant_per_second": {"r²SCAN+rVV10": [4.1, 6.8, 8.7], "rev-vdW-DF2": [6.0, 8.4, 10.0], "optB88-vdW": [2.2, 5.4, 7.5], "HSE06-D3(BJ)": [2.4, 5.5, 7.6], "ωB97M-V": [2.7, 5.7, 7.8], "spread": [3.8, 3.0, 2.5]}}}, "fastest_reaction_by_r²SCAN+rVV10_at_250_C": {"equation": "N–H* + Cu(dmap)₂ → N–Cu(dmap)* + Hdmap", "sort": "exchange of its dmap with the face's N–H", "lengths_at_its_top_Å": {"N–H, parting": 1.5, "H–O, forming": 1.09, "Cu–N, forming": 2.14}, "reaction_energy_with_the_by_product_in_the_gas_eV": {"r²SCAN+rVV10": 0.23, "rev-vdW-DF2": 0.26, "optB88-vdW": 0.16, "HSE06-D3(BJ)": -0.08, "ωB97M-V": 0.08, "spread": "0.34 eV (148%)"}, "desorption_barrier_of_the_by_product_eV": {"r²SCAN+rVV10": 1.06, "rev-vdW-DF2": 0.93, "optB88-vdW": 1.2, "HSE06-D3(BJ)": 0.96, "ωB97M-V": 1.1, "spread": "0.27 eV (25%)"}, "vibrations": "calculated", "log10_prefactor_per_second_at_250_C": 11.7}}}, "inhibitor_on_the_clean_surfaces": {"TiN(100)": {"cell": "1.16 nm², 104 atoms before the gas, 3×3 k-points and 510 eV", "whole_molecule": {"held_by": "1 bond between its N and the face's Ti", "shortest_distances_Å": {"its N to the face's Ti": 2.37}, "bader_charge_of_the_bound_molecule_e": -0.05, "binding_energy_eV": {"r²SCAN+rVV10": -1.35, "rev-vdW-DF2": -1.16, "optB88-vdW": -1.31, "spread": "0.19 eV (14%)"}, "vibrations": "calculated", "desorption": {"log10_prefactor_per_second_at_250_C": 17.6, "log10_rate_constant_per_second": {"r²SCAN+rVV10": [2.8, 5.7, 7.6], "rev-vdW-DF2": [5.0, 7.5, 9.1], "optB88-vdW": [3.2, 6.0, 7.9], "spread": [2.2, 1.8, 1.5]}}}, "fastest_reaction_by_r²SCAN+rVV10_at_250_C": {"equation": "aniline → NHPh* + H*, by N–H scission, with the H going to the face's N", "doubts": ["Some of these results are doubtful; see the notes after them."], "sort": "scission of its N–H bond at the face's N", "lengths_at_its_top_Å": {"N–H, parting": 1.37, "H–N, forming": 1.25}, "bader_charge_of_the_gas's_atoms_at_its_end_e": -0.31, "vibrations": "calculated and estimated", "log10_prefactor_per_second_at_250_C": 12.7, "notes_on_the_results": {"doubts": ["By r²SCAN+rVV10 at 250 °C its H could return within a second, so its rate holds only if that H is carried off."]}}, "other_reactions": [{"equation": "aniline → C₆H₆N* + H*, by C–H scission, on the face's metal atoms", "doubts": ["Some of these results are doubtful; see the notes after them."], "notes_on_the_results": {"doubts": ["Its reaction energy is that of a lower form of the product, to which no way was calculated."]}}, {"equation": "aniline → C₆H₆N* + H*, by C–H scission, with the H going to the face's N", "notes_on_the_results": {"doubts": ["At 250 °C its product mostly falls back."]}}]}, "Si₃N₄": {"cell": "1.16 nm², 105 atoms before the gas, 1×1 k-points and 510 eV", "whole_molecule": {"held_by": "1 hydrogen bond between its H and the face's N", "shortest_distances_Å": {"its H to the face's N": 2.11}, "bader_charge_of_the_bound_molecule_e": -0.02, "binding_energy_eV": {"r²SCAN+rVV10": -0.89, "rev-vdW-DF2": -0.82, "optB88-vdW": -0.97, "HSE06-D3(BJ)": -0.98, "ωB97M-V": -0.91, "spread": "0.16 eV (18%)"}, "vibrations": "calculated", "desorption": {"log10_prefactor_per_second_at_250_C": 17.1, "log10_rate_constant_per_second": {"r²SCAN+rVV10": [7.8, 9.6, 10.8], "rev-vdW-DF2": [8.7, 10.3, 11.4], "optB88-vdW": [6.8, 8.8, 10.1], "HSE06-D3(BJ)": [6.8, 8.8, 10.1], "ωB97M-V": [7.6, 9.4, 10.7], "spread": [1.9, 1.5, 1.3]}}}, "fastest_reaction_by_r²SCAN+rVV10_at_250_C": {"equation": "aniline → NHPh* + H*, by N–H scission, opening one of the face's Si–N bonds", "sort": "scission of its N–H bond", "lengths_at_its_top_Å": {"N–H, parting": 1.36, "N–Si, parting": 1.89, "H–N, forming": 1.26, "N–Si, forming": 2.05}, "bader_charge_of_the_gas's_atoms_at_its_end_e": -0.46, "vibrations": "calculated", "log10_prefactor_per_second_at_250_C": 11.9}, "other_reactions": [{"equation": "NH₂* + aniline → NHPh* + NH₃", "r²SCAN+rVV10": {"reaction_energy_with_the_by_product_in_the_gas_eV": -0.27}}]}}, "inhibitor_layers": {"TiN(100)": {"form": "a layer of C₆H₆N from aniline, held by N–Ti bonds (aniline → C₆H₆N* + ½ H₂)", "doubts": ["Some of these results are doubtful; see the notes after them."], "molecules_in_the_cell": 8, "height_Å": 6.5, "bonds_to_the_face": {"N–Ti": {"for_each_molecule": 1.0, "mean_Å": 1.97}}, "share_of_the_face_hidden_from_above": 0.92, "widest_opening_from_above_Å": 0.9, "widest_opening_with_one_missing_Å": 2.0, "energy_of_adding_the_first_eV": {"r²SCAN+rVV10": -1.27, "rev-vdW-DF2": -0.99, "optB88-vdW": -1.19, "spread": "0.28 eV (22%)"}, "loss_by_H₂": {"equation": "C₆H₆N* + H₂ → aniline + H*", "note": "In r²SCAN+rVV10 its top is crossed far faster than this, and the rate is set by the escape of what leaves.", "reaction_energy_with_the_by_product_adsorbed_eV": {"r²SCAN+rVV10": -0.02, "rev-vdW-DF2": 0.06, "optB88-vdW": 0.09, "spread": "0.11 eV"}, "reaction_energy_with_the_by_product_in_the_gas_eV": {"r²SCAN+rVV10": 1.66, "rev-vdW-DF2": 1.6, "optB88-vdW": 1.86, "spread": "0.26 eV (16%)"}, "vibrations": "calculated", "log10_rate_per_molecule_per_second": {"r²SCAN+rVV10": [-11.3, -7.4, -4.8], "rev-vdW-DF2": [-10.7, -6.9], "optB88-vdW": [-13.8, -9.4, -6.5]}}, "notes_on_the_results": {"doubts": ["The program warned of the cell with 4 molecules (density in vacuum).", "The program warned of the cell with 5 molecules (density in vacuum).", "The program warned of the cell with 6 molecules (density in vacuum).", "The program warned of the cell with 7 molecules (density in vacuum).", "The program warned of the cell with 8 molecules (density in vacuum).", "The program warned of the cell with 9 molecules (density in vacuum).", "The program warned of the layer with a hole (density in vacuum)."]}}, "Si₃N₄": {"no_layer": "No layer was built, since by r²SCAN+rVV10 the whole molecule leaves within a second even at 100 °C, and no reaction that was found would leave a lasting product within an hour at 1 kPa and up to 400 °C."}}, "precursor_on_a_full_layer": {"TiN(100)": {"cell": "1.78 nm², with 264 atoms in the slab and its layer, 2×2 k-points and a cutoff of 540 eV", "not_searched": ["The clean face's reaction Cu(dmap)₂ → C₁₀H₂₃CuN₂O₂* + H*, by C–H scission, with the H going to the face's N wasn't searched here."], "whole_molecule": {"held_by": "no bond or hydrogen bond, going by distances", "shortest_distances_Å": {"its Cu to an inhibitor's H": 2.54}, "height_of_its_Cu_above_the_undisturbed_layer's_highest_heavy_atom_Å": 3.4, "bader_charge_of_the_bound_molecule_e": 0.02, "binding_energy_eV": {"r²SCAN+rVV10": -0.76, "rev-vdW-DF2": -0.65, "optB88-vdW": -0.98, "spread": "0.33 eV (43%)"}, "vibrations": "estimated", "desorption": {"log10_rate_constant_per_second": {"r²SCAN+rVV10": [11.6, "at once", "at once"], "rev-vdW-DF2": [12.9, "at once", "at once"], "optB88-vdW": [9.0, 11.0, 12.3], "spread": [null, null]}}}}}, "precursor_on_a_layer_with_one_molecule_missing": {"TiN(100)": {"cell": "1.78 nm², with 251 atoms in the slab and its layer, 2×2 k-points and a cutoff of 540 eV", "not_searched": ["The clean face's reaction Cu(dmap)₂ → C₁₀H₂₃CuN₂O₂* + H*, by C–H scission, with the H going to the face's N wasn't searched here."], "whole_molecule": {"held_by": "no bond or hydrogen bond, going by distances", "shortest_distances_Å": {"its Cu to an inhibitor's H": 2.49}, "height_of_its_Cu_above_the_undisturbed_layer's_highest_heavy_atom_Å": 2.5, "bader_charge_of_the_bound_molecule_e": 0.01, "binding_energy_eV": {"r²SCAN+rVV10": -0.86, "rev-vdW-DF2": -0.76, "optB88-vdW": -1.1, "spread": "0.34 eV (40%)"}, "vibrations": "estimated", "desorption": {"log10_prefactor_per_second_at_250_C": 19.3, "log10_rate_constant_per_second": {"r²SCAN+rVV10": [10.4, 12.1, "at once"], "rev-vdW-DF2": [11.6, "at once", "at once"], "optB88-vdW": [7.6, 9.9, 11.4], "spread": [4.0, null, null]}}}}}, "comparison": {"about": "These are calculated steps on ideal slabs, and no forecast of whether or where a film grows, even where the methods agree. A rule that we built on such steps called 22 of 50 published cases of selective deposition rightly (44%), where always saying “no selectivity” gets 25. What follows comes from the same states as the rates above. The precursor's uptake is how often an empty site gains it for at least a second. Where the bound molecule stays that long, every collision is assumed to count, less any that a calculated saddle before that state turns back. Otherwise it's the collisions times the chance of its likeliest reaction that leaves its central atom there. It has a range where a product can fall back or carry that atom off, or where the whole molecule, if it ignored its neighbours, would fill most sites but leaves within a second, as the further step that uses that state up takes a second or no time. Where r²SCAN+rVV10 has a by-product leave within that second, its calculated exit is the further step, and gives no range. By our own criterion the inhibitor stays where a lone molecule takes the layer's form within 100 s at 100 Pa, and then can't return to the gas within a second. A form that loses an H to a metal, or an acidic one to a bare metallic nitride's N or a metal's adsorbed O (whose hop to the metal is assumed), stays instead unless it's over 0.2 eV uphill in free energy, with that H adsorbed or gone as H₂ at 0.1 Pa, and always where we lack the H's energy. The layer is then taken to be complete, unless heat removes one of its molecules, or takes one over the top of a scission on a metal (other than a β hydrogen's), within a second, which may only thin it, and the precursor then has no rate. Nor has it where a form that wouldn't last crosses such a top, or loses one of two fragments other than H, sooner than it returns to the gas. Otherwise, where no form stays the surface is taken to be clean, though a few molecules may still break there, and where only another form does, whose layer wasn't calculated, the precursor has no rate. A layer is full by our own cut-off on what a further molecule gains, and a missing molecule's site is as it was before the inhibitor came. Further bonds, cross-links and reactions of a molecule's leftover ligands are left out, and only a few sorts of loss were searched. A form that has given off a by-product is assumed not to return, though on a hydroxylated oxide it might, by taking a neighbouring OH's proton.", "the_inhibitor's_fate": {"TiN(100)": {"note": "These leave out its decomposition, which has no calculated rate.", "r²SCAN+rVV10": ["stays unless it decomposes", "stays unless it decomposes", "stays unless it decomposes"], "rev-vdW-DF2": ["stays unless it decomposes", "stays unless it decomposes", "stays unless it decomposes"], "optB88-vdW": ["stays unless it decomposes", "stays unless it decomposes", "stays unless it decomposes"]}, "Si₃N₄": {"r²SCAN+rVV10": ["reacts too slowly to stay", "reacts too slowly to stay", "reacts too slowly to stay"], "rev-vdW-DF2": ["reacts too slowly to stay", "reacts too slowly to stay", "reacts too slowly to stay"], "optB88-vdW": ["reacts too slowly to stay", "reacts too slowly to stay", "reacts too slowly to stay"], "HSE06-D3(BJ)": ["reacts too slowly to stay", "reacts too slowly to stay", "reacts too slowly to stay"], "ωB97M-V": ["reacts too slowly to stay", "reacts too slowly to stay", "reacts too slowly to stay"]}}, "log10_of_the_precursor's_uptake_on_TiN(100)_over_that_on_Si₃N₄": {"without the inhibitor": {"r²SCAN+rVV10": ["0.0 to 2.6", 2.2, 2.6], "rev-vdW-DF2": [3.2, 4.0], "optB88-vdW": ["0.0 to 1.9", 1.5, 1.5]}}, "at_250_C": {"the inhibitor": "By r²SCAN+rVV10, on TiN(100) the inhibitor stays unless it decomposes, and on Si₃N₄ it reacts too slowly to stay. On TiN(100) the layer's form lasts only if the H that it loses is carried off. On TiN(100) no rate is given for the layer's loss by heat.", "without the inhibitor": "By r²SCAN+rVV10, on TiN(100) the precursor binds by 4.4 eV and stays, and is assumed to be taken up at every collision, which is an upper limit, as any barrier on its way in is left out. On TiN(100) its bound state already has a bond far longer than in the gas, and so is partly reacted. On Si₃N₄ the precursor is taken up by reacting (N–H* + Cu(dmap)₂ → N–Cu(dmap)* + Hdmap), at about 10^2 s⁻¹. Its calculated uptake is at least tenfold faster on TiN(100) by all 3 methods. It's over 1 s⁻¹ on both by all 3 methods."}}, "run_times": {"about": "Measured hours of all the calculations that this pair draws on, most of which other records share. A card is a GPU.", "programs": ["dft", "dft", "PET-MAD-S 1.6.0", "dft-python", "simple-dftd3 1.7"], "r²SCAN+rVV10": {"core_hours": 3029.03}, "rev-vdW-DF2": {"core_hours": 182.39}, "optB88-vdW": {"core_hours": 194.88}, "HSE06-D3(BJ)": {"core_hours": 28.93, "card_hours": 0.05}, "ωB97M-V": {"core_hours": 122.53, "card_hours": 0.1}, "searches, and other runs": {"core_hours": 1009.3, "card_hours": 0.2}}}